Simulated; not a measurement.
{"subject": "A step of wet etching: the Si–Si bond of SiH₃–SiH₃, attacked in water by water, helped by HF, with 3 further water molecules", "context": "The cluster is a free molecule that stands for one site of silicon, with no lattice to hold it. The etchant is met in dilute HF. Clusters and etchants are crossed systematically, so this needn't be a workable etch, and one step's rate isn't a film's etch rate.", "cluster_smiles": "[SiH3:1][SiH3:2]", "etchant_smiles": "[OH2:3].F", "numbered_atoms": "1 is the centre, 2 leaves it, and 3 or an atom like it attacks. Protons on N, O, S and halogens are free to move, so the names are of the starting forms.", "total_charge": 0, "method": {"search": "A learned potential (OrbMol-v2), with a correction for the solvent that we fitted to DFT, searched at random for the complexes, intermediates and saddles, with protons passing directly or by way of the other molecules. It kept only paths on which the named etchant breaks the named bond, though a water may bind the centre too, and which leave the cluster's other bonds whole. So an attack by another of the molecules, on another bond or on a capping group may be faster. Most of that search ran on a quicker network that we taught to copy the potential, which then refined the lowest. All structures are closed shells, so no path by way of radicals, or of the solid's own electrons and holes, was searched.", "structures_and_vibrations": "B3LYP-D4 in PySCF, in a C-PCM continuum of water with SMD's radii (but at least 2 Å for metals), then converged the lowest candidates, followed each saddle downhill to both its ends by relaxations in short steps, and gave the vibrations, by differences of its forces. Its basis is def2-SVP on H to F, and def2-TZVP on heavier atoms without the main groups' f functions, with diffuse functions on N, chalcogens and halogens. Every structure, vibration and energy here is from DFT or beyond. ", "energies": "Final energies are single points by PySCF, in the def2-TZVPD basis with density fitting, in SMD's continuum of water at 25 °C, with SMD18's radii for Br and I and at least 2 Å for each metal. Elements past Kr have def2's scalar-relativistic core potentials, and there is no other relativity, no spin–orbit coupling and no counterpoise correction. The second continuum is C-PCM, with 1.2 times the van der Waals radii (1.32 Å for H, and at least 2.4 Å for metals) and no surface tensions. The values in a vacuum are on the same structures. There most ions with two or more negative charges don't bind their last electrons, which only the basis holds in. CCSD(T) is a composite estimate of its basis limit in a vacuum, with ωB97M-V's solvation energy added: Hartree–Fock in quadruple zeta, MP2's correlation extrapolated from triple and quadruple zeta (both by PySCF), and Psi4's DLPNO-CCSD(T) less its local MP2 in triple zeta, with its normal cut-offs, but for a tight one on pairs and looser ones on triples. The bases are jun-cc-pV(n+d)Z for H, B to F and Al to Cl, cc-pwCVnZ for the d block, and aug-cc-pwCVnZ less its highest diffuse shell for the heavier p block, with core potentials from Cu on. The d block's outer cores and the heavier p block's d shells are correlated, and other cores are frozen. On 14 small reactions of ours, the local approximation was 0.014 eV (0.6% of their mean size) from canonical CCSD(T) on average, and at most 0.04 eV (3%), and bound every complex a little too weakly.", "charges_and_bond_orders": "Charges, Wiberg's bond orders (both in intrinsic atomic orbitals) and frontier levels are ωB97M-V's in SMD. Atoms are numbered by their lines in that point's own structure, and angles are in degrees.", "free_energies": "A free energy adds to each method's energy the zero-point and thermal terms of a rigid rotor and harmonic oscillator, with Grimme's free-rotor entropy for soft modes, at 1 mol/L. Each state is the lowest arrangement that was found for it, with no symmetry number or entropy of conformers, so values are for one bond. Changes of conformer and of hydrogen bonds, the moves of protons away from an intermediate's centre or within the reactants' and products' complexes, and a metal's uptake of water are all taken to be fast.", "barriers_and_rates": "The barrier is the largest rise in free energy along the path, from the separate reactants, their complex, or any intermediate that is reached before that rise's top. B3LYP-D4, with estimated thermal terms, judges which minima off the path are so reached. But where such a minimum seemed deep enough to raise the barrier, and its way in lay within about 30 kJ/mol of that top, ωB97M-V at 25 °C settles it for all methods. Every method's barrier is along the path that is lowest by ωB97M-V, which needn't be its own lowest. Rates are Eyring's, with no tunnelling or recrossing. The continuum is that of pure water at 25 °C at every temperature, which is a rough stand-in for a hot or concentrated bath, and its own entropy is counted in the energy. Bringing molecules together costs a gas's entropy here, so a barrier from the separate reactants probably grows too fast with temperature, by roughly 15 kJ/mol in 100 K, and these rates give no reliable activation energy."}, "known_errors": "These calculations missed their check against measurements, in every method. On 31 measured rates of molecules in water, ωB97M-V's barriers are 13 kJ/mol (17%) off on average, which is over a hundredfold in rate. It orders 49 of 53 clearly different pairs of molecules' rates rightly, but its differences are about as far off as the measured ones are large. Against 19 etch rates of Si, Ge and their compounds, each taken as one site's barrier, it's 27 kJ/mol (30%) off, and orders only 16 of 21 clear pairs rightly, so it doesn't predict selectivities. Its 22 activation energies are 30 kJ/mol (51%) too low on average. No molecule tested an oxidation, fluoride's attack on Si, or any bond of Si or Ge but Si–O, and nothing tested HfO₂, ZrO₂, a low-k film or any III–V compound but AlN. For Si–Si and Si–H bonds, ωB97M-V's barriers are 4 kJ/mol (5%) off on average against five etch rates of silicon, in baths with no oxidant. Water's own path also runs in such a bath, so a barrier above water's doesn't mean that this etchant slows the step. In our own tests, three new searches in place of the one, with an earlier and less thorough way of following them up, moved 102 barriers by 4 kJ/mol (6%) on average, 13 of them by over 10, and by at most 26. Converging and vibrating the structures again in a triple-zeta basis on every atom moved 21 smaller cases' barriers by 1.2 kJ/mol (1.4%) on average, and by at most 4. The forces leave out the grid's response. Adding it, on a finer grid, moved 34 structures' free energies by 0.3 kJ/mol on average (0.4% of a typical barrier), and by at most 3.", "separate_reactants": {"about": "The zero of every level is the cluster alone at 1 mol/L, and the etchant together with its waters at 1 mol/L, each in the continuum.", "cluster": {"centre": "Si1", "centre's_charge": 0.39, "centre's_neighbours": [{"atoms": "Si1–Si2", "group": "SiH₃, which leaves", "length_ang": 2.348, "bond_order": 1.01, "charge": 0.39}, {"atoms": "Si1–H3", "group": "H", "length_ang": 1.487, "bond_order": 0.96, "charge": -0.13, "angle_from_the_leaving_atom": 110}, {"atoms": "Si1–H4", "group": "H", "length_ang": 1.487, "bond_order": 0.96, "charge": -0.13, "angle_from_the_leaving_atom": 110}, {"atoms": "Si1–H5", "group": "H", "length_ang": 1.487, "bond_order": 0.96, "charge": -0.13, "angle_from_the_leaving_atom": 110}], "highest_filled_eV": -10.248, "lowest_empty_eV": 1.155}, "etchant_with_its_waters": {"molecules": "HF + 4 H₂O", "highest_filled_eV": -11.544, "imaginary_modes_counted_as_real_per_cm": ["13i"]}}, "mechanism": "direct: no adduct of the new group was found to lie on the path", "lowest_path_found": [{"point": "the reactants' complex", "molecules": "Si₂H₆ + HF + 4 H₂O", "free_energy_at_25_C_kJ_per_mol": {"ωB97M-V": 28.3, "PBE0-D3(BJ)": 27.5, "r²SCAN-D4": 27.5, "LC-ωPBE-D3(BJ)": 27.4, "CCSD(T)": 30.5, "ωB97M-V in C-PCM": 33.5}, "energy_without_thermal_terms_by_ωB97M-V_kJ_per_mol": -16.7, "centre": "Si1", "centre's_charge": 0.38, "centre's_neighbours": [{"atoms": "Si1–Si2", "group": "SiH₃, which leaves", "length_ang": 2.348, "bond_order": 1.01, "charge": 0.39}, {"atoms": "Si1–H8", "group": "H", "length_ang": 1.487, "bond_order": 0.96, "charge": -0.13, "angle_from_the_leaving_atom": 110}, {"atoms": "Si1–H9", "group": "H", "length_ang": 1.483, "bond_order": 0.96, "charge": -0.13, "angle_from_the_leaving_atom": 111}, {"atoms": "Si1–H10", "group": "H", "length_ang": 1.488, "bond_order": 0.96, "charge": -0.13, "angle_from_the_leaving_atom": 110}], "imaginary_modes_counted_as_real_per_cm": ["5i"]}, {"point": "saddle 1", "what": "Between the two ends of its descents, Si1–O5 forms, Si1–Si2 breaks, H15 moves from F4 to O3, H16 moves from O3 to O6, H17 moves from O5 to F4, H20 moves from O6 to O7 and H21 moves from O7 to Si2.", "unstable_mode_per_cm": "434i", "that_mode_mostly_changes": ["O7–H20", "O6–H20"], "free_energy_at_25_C_kJ_per_mol": {"ωB97M-V": 137.4, "PBE0-D3(BJ)": 137.6, "r²SCAN-D4": 133.5, "LC-ωPBE-D3(BJ)": 150.4, "CCSD(T)": 152.8, "ωB97M-V in C-PCM": 147.5}, "energy_without_thermal_terms_by_ωB97M-V_kJ_per_mol": 99.6, "centre": "Si1", "centre's_charge": 0.96, "centre's_neighbours": [{"atoms": "Si1–Si2", "group": "SiH₃, which leaves", "length_ang": 3.339, "bond_order": 0.16, "charge": -0.21}, {"atoms": "Si1–O5", "group": "OH", "length_ang": 1.71, "bond_order": 0.64, "charge": -0.83, "hydrogen_bonds_accepted": 1, "angle_from_the_leaving_atom": 168}, {"atoms": "Si1–H8", "group": "H", "length_ang": 1.471, "bond_order": 0.93, "charge": -0.16, "angle_from_the_leaving_atom": 80}, {"atoms": "Si1–H9", "group": "H", "length_ang": 1.476, "bond_order": 0.91, "charge": -0.16, "angle_from_the_leaving_atom": 63}, {"atoms": "Si1–H10", "group": "H", "length_ang": 1.476, "bond_order": 0.91, "charge": -0.18, "angle_from_the_leaving_atom": 83}], "other_changing_bonds": [{"atoms": "F4–H17", "length_ang": 1.001, "bond_order": 0.57}, {"atoms": "O5–H17", "length_ang": 1.442, "bond_order": 0.23}, {"atoms": "O6–H20", "length_ang": 1.17, "bond_order": 0.46}, {"atoms": "O7–H20", "length_ang": 1.25, "bond_order": 0.38}, {"atoms": "O7–H21", "length_ang": 1.037, "bond_order": 0.65}]}, {"point": "the products' complex", "molecules": "SiH₄O + SiH₄ + HF + 3 H₂O", "free_energy_at_25_C_kJ_per_mol": {"ωB97M-V": -48.3, "PBE0-D3(BJ)": -29.4, "r²SCAN-D4": -41.3, "LC-ωPBE-D3(BJ)": -37.3, "CCSD(T)": -41.5, "ωB97M-V in C-PCM": -47.5}, "energy_without_thermal_terms_by_ωB97M-V_kJ_per_mol": -89.6, "centre": "Si1", "centre's_charge": 1.03, "centre's_neighbours": [{"atoms": "Si1–Si2", "group": "SiH₄, which leaves", "length_ang": 4.118, "bond_order": 0, "charge": 0.57}, {"atoms": "Si1–O5", "group": "OH", "length_ang": 1.653, "bond_order": 0.75, "charge": -0.9, "hydrogen_bonds_accepted": 1}, {"atoms": "Si1–H8", "group": "H", "length_ang": 1.484, "bond_order": 0.91, "charge": -0.19}, {"atoms": "Si1–H9", "group": "H", "length_ang": 1.481, "bond_order": 0.93, "charge": -0.17}, {"atoms": "Si1–H10", "group": "H", "length_ang": 1.486, "bond_order": 0.91, "charge": -0.18}]}], "barrier": {"at_25_C_kJ_per_mol": {"ωB97M-V": 137.4, "PBE0-D3(BJ)": 137.6, "r²SCAN-D4": 133.5, "LC-ωPBE-D3(BJ)": 150.4, "CCSD(T)": 152.8, "ωB97M-V in C-PCM": 147.5}, "range_over_the_methods_kJ_per_mol": 19.3, "that_range_as_percent_of_ωB97M-V's_barrier": 14, "by_ωB97M-V_it_runs": "from the separate reactants to saddle 1", "its_parts_by_ωB97M-V_kJ_per_mol": {"energy_in_a_vacuum": 167.7, "the_continuum": -68.1, "zero_point_energy": -7.7, "thermal_enthalpy": 0.6, "minus_T_times_entropy": 44.8}, "the_same_rise_by_the_structures'_B3LYP-D4_kJ_per_mol": 151.3}, "rates": [{"celsius": 25, "barrier_by_ωB97M-V_kJ_per_mol": 137.4, "log10_of_the_rate_per_second_with_1_mol_per_L_of_etchant": {"ωB97M-V": -11.3, "PBE0-D3(BJ)": -11.3, "r²SCAN-D4": -10.6, "LC-ωPBE-D3(BJ)": -13.6, "CCSD(T)": -14.0, "ωB97M-V in C-PCM": -13.0}, "log10_of_the_dilute_rate_constant_from_the_separate_reactants_by_ωB97M-V_L_per_mol_s": -11.3}, {"celsius": 80, "barrier_by_ωB97M-V_kJ_per_mol": 146.3, "log10_of_the_rate_per_second_with_1_mol_per_L_of_etchant": {"ωB97M-V": -8.8, "PBE0-D3(BJ)": -8.8, "r²SCAN-D4": -8.2, "LC-ωPBE-D3(BJ)": -10.7, "CCSD(T)": -11.1, "ωB97M-V in C-PCM": -10.3}}], "net_reaction": {"about": "That bond's reaction with the neutral reagent, between separate molecules in the continuum with no explicit water, each at 1 mol/L but for water, which is pure. Against eight measured equilibria, ωB97M-V's net reactions are 28 kJ/mol (109%) too favourable for the four in which HF replaces a borate's OH, and 6 (47%) off on average for the rest.", "smiles": "O + [SiH3][SiH3] >> O[SiH3] + [SiH4]", "free_energy_at_25_C_kJ_per_mol": {"ωB97M-V": -83.8, "PBE0-D3(BJ)": -62.8, "r²SCAN-D4": -75.6, "LC-ωPBE-D3(BJ)": -70.0, "CCSD(T)": -78.4, "ωB97M-V in C-PCM": -87.9}, "energy_without_thermal_terms_by_ωB97M-V_kJ_per_mol": -70.2}, "other_saddles_or_held_points": {"about": "These are the structures' own B3LYP-D4 energies, with no thermal terms, above the reactants' complex. None is on the paths above.", "list": [{"between": ["the products' complex", "an intermediate with the bond broken and a new group on the centre"], "is_a_saddle": true, "energy_kJ_per_mol": 104.4, "changing_bonds_ang": ["O–H 1.22", "O–H 1.09", "O–H 1.64", "O–H 1.20"]}, {"between": ["the reactants' complex", "an adduct"], "is_a_saddle": true, "energy_kJ_per_mol": 106.5, "changing_bonds_ang": ["Si–O 1.99", "F–H 1.14", "O–H 1.21"]}, {"between": ["the reactants' complex", "an intermediate with the bond broken and a new group on the centre"], "is_a_saddle": true, "energy_kJ_per_mol": 124.0, "changing_bonds_ang": ["Si–Si 3.05", "O–H 1.46", "O–H 1.05"]}]}, "starts_in_the_search": 8240, "series": ["Si–SiH₃, with H or SiH₃ on the centre, in which what changes is the number of SiH₃ groups on the centre", "Si–SiH₃, with H or OH on the centre, in which what changes is the number of OH groups on the centre", "Si–SiH₃, with H or F on the centre, in which what changes is the number of F groups on the centre", "MH₃–M′H₃, in which what changes is the elements M and M′", "Si–SiH₃, with H or NH₂ on the centre, in which what changes is the number of NH₂ groups on the centre", "SiH₃–SiH₃ with each etchant"], "structures_ang": {"the separate cluster": ["Si 0.959 0.636 -0.232", "Si -0.959 -0.636 0.233", "H 0.786 1.385 -1.506", "H 1.211 1.614 0.860", "H 2.148 -0.247 -0.360", "H -1.225 -1.594 -0.873", "H -0.777 -1.407 1.492", "H -2.143 0.249 0.387"], "the reactants' complex": ["Si 0.688 -1.599 -1.248", "Si -1.601 -2.027 -1.547", "O -1.597 0.328 1.405", "F 2.339 1.429 1.909", "O 1.736 2.210 -0.650", "O 0.618 0.023 2.821", "O -0.982 1.879 -0.735", "H 1.186 -0.676 -2.301", "H 0.954 -0.995 0.080", "H 1.451 -2.873 -1.345", "H -2.365 -0.762 -1.706", "H -1.802 -2.850 -2.771", "H -2.150 -2.775 -0.386", "H -1.403 0.897 0.614", "H -2.289 0.796 1.895", "H 1.602 0.816 2.294", "H 2.001 1.909 0.246", "H 2.192 1.609 -1.259", "H -0.229 0.129 2.290", "H 0.870 -0.910 2.730", "H 0.002 1.981 -0.763", "H -1.221 1.458 -1.574"], "saddle 1": ["Si -0.431 -1.452 -0.487", "Si 2.375 -2.005 1.235", "O -1.596 2.420 -0.947", "F -3.498 0.415 -1.109", "O -1.968 -1.483 -1.236", "O -0.023 2.179 1.096", "O 2.042 1.114 0.420", "H -0.706 -0.630 0.701", "H -0.088 -2.858 -0.194", "H 0.505 -0.827 -1.443", "H 2.797 -3.135 0.310", "H 1.579 -2.818 2.243", "H 3.669 -1.882 2.030", "H -2.020 3.291 -0.993", "H -2.329 1.770 -0.981", "H -0.659 2.285 0.307", "H -2.900 -0.384 -1.178", "H -2.090 -2.024 -2.034", "H 0.178 3.072 1.424", "H 0.970 1.665 0.752", "H 2.033 0.097 0.624", "H 2.162 1.191 -0.542"], "the products' complex": ["Si -0.125 -0.806 -2.831", "Si 0.345 2.360 -0.238", "O -2.367 -0.550 0.231", "F -1.504 -0.966 2.780", "O -0.164 -0.944 -1.184", "O 0.877 -0.687 2.905", "O 1.912 -1.263 0.530", "H -0.668 0.502 -3.274", "H 1.298 -0.919 -3.224", "H -0.909 -1.888 -3.479", "H 1.376 1.860 -1.178", "H 0.409 1.603 1.033", "H 0.596 3.797 0.038", "H -2.640 0.378 0.157", "H -2.101 -0.664 1.170", "H 1.084 0.243 3.092", "H -0.478 -0.836 2.831", "H -1.001 2.213 -0.843", "H 1.290 -0.881 2.010", "H -1.014 -0.793 -0.676", "H 2.597 -0.624 0.279", "H 1.185 -1.134 -0.130"]}, "run_times": ["search by a learned potential (OrbMol-v2) plus a model of solvation, 2 runs (14 to 22 atoms): 386 to 1,042 s each on 16 vCPUs (AMD EPYC, Intel Xeon).", "convergence of saddles, with the descents to their ends, by B3LYP-D4 in C-PCM water, in PySCF, 9 runs (22 atoms): 305 to 1,649 s each on 8 vCPUs (AMD EPYC, Intel Xeon).", "relaxation of the lowest candidates by B3LYP-D4 in C-PCM water, in PySCF, 2 runs (22 atoms): 239 to 244 s each on 8 vCPUs (Intel Xeon).", "vibrations by B3LYP-D4 in C-PCM water, in PySCF, 3 runs (22 atoms): 243 to 393 s each on 16 vCPUs (AMD EPYC, Intel Xeon).", "search by a learned potential (OrbMol-v2) plus a model of solvation, 4 runs (3 to 8 atoms): 10 to 21 s each on 4 vCPUs (AMD EPYC).", "relaxation of the lowest candidates by B3LYP-D4 in C-PCM water, in PySCF, 5 runs (3 to 14 atoms): 15 to 144 s each on 4 vCPUs (AMD EPYC).", "vibrations by B3LYP-D4 in C-PCM water, in PySCF, 5 runs (3 to 14 atoms): 7 to 233 s each on 4 vCPUs (AMD EPYC).", "def2-TZVPD single points in PySCF, in four functionals in SMD water, and in ωB97M-V also in C-PCM and a vacuum, 8 runs (3 to 22 atoms): 18 to 434 s each on 4 vCPUs (AMD EPYC, Intel Xeon)."]}